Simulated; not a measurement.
{"material": "amorphous SiO₂/largely crystalline HfO₂ with an oxide layer of 75% P and 25% Pa", "family": "dipole layers between amorphous silica and largely crystalline hafnia", "design": {"dopant": "P", "codopant": "Pa", "share": 25}, "added_cations_1e14_per_cm2": {"P": 5.44, "Pa": 1.81}, "method": "Learned potentials made this structure. NEP89 quenched the two films, and PET-MAD relaxed them, and then, with every mass set to 25 u, melted the middle of the stack at 5000 K, held it at 3200 K for 4.5 ps, cooled it to 1400 K in 9 ps and then to 100 K, and relaxed it. r²SCAN at 500 eV (PAW, Γ point, dipole correction) then relaxed it for up to 12 steps, towards 0.12 eV/Å. Atoms tagged 0 stayed where the potentials put them, and those tagged 2 moved as one body. The undoped stacks' and crystalline oxides' values were calculated beforehand in the DFT code, with the same PAW files. A threshold shift is the vacuum step of a blank, which is the same stack with a layer of HfO₂, less this stack's. In trials with P alone, no chain of bonds joined the silica to the hafnia in 3 of 16 cells. The shift of such a cell is that of two separate faces with the oxide between them, and not of a bonded gate stack.", "check_against_measurements": "This method missed its check: for six elements, differences between mean shifts were 0.32 V off, where 0.25 was allowed and predicting no change gives 0.44. That supports a large change's direction, and not its size. The other quantities are unchecked. No measured shift was compared for P. No measured shift was compared for Pa.", "limits": "There is no silicon channel, gate metal or fixed charge, and the layer was put at the interface by hand. The potentials have no explicit long-range electrostatics. PET-MAD's energies favour large dipoles more than r²SCAN's do, so it probably exaggerates differences between layers. The slab's free faces can set its gap. The melt's height is fixed by an assumed volume for each oxide, which the added thickness mostly repeats.", "note": "This is one small glass. Its step scatters from glass to glass by 0.6 to 1.2 V, depending on the layer, so only the mean of many is a prediction. A state's shares are as the DFT code divides it among the atoms, and another division would give other shares.", "zero_of_the_shifts": "The blank only adds HfO₂ to HfO₂, which should shift nothing, yet its vacuum step lies 0.26 ± 0.05 V from that of the stack with no layer, for an unknown cause. So the zero of these shifts is unsure by about that much, and those from the blank were mostly more negative than the measured ones.", "threshold_shift_of_all_cells_V": {"mean": -0.594, "standard_error": 0.094, "cells": 126, "mean_from_the_stack_with_no_layer": -0.326}, "r2SCAN": {"vacuum_step_hafnia_less_silica_eV": -1.046, "slab_gap_eV": 2.524, "highest_filled_state_shares": {"O": 0.96, "Si": 0.0, "Hf": 0.04, "Pa": 0.0, "P": 0.0}, "lowest_empty_state_shares": {"O": 0.09, "Si": 0.0, "Hf": 0.0, "Pa": 0.9, "P": 0.0}, "threshold_shift_V": 0.249, "largest_force_left_eV_per_angstrom": 0.049, "dopants": {"P": {"effective_coordination_number": 3.94, "oxygen_bond_angstrom": 1.537, "share_of_its_oxygens_on_Si": 0.04, "share_of_its_oxygens_on_Hf": 0.75}, "Pa": {"effective_coordination_number": 5.22, "oxygen_bond_angstrom": 2.174, "share_of_its_oxygens_on_Si": 0.25, "share_of_its_oxygens_on_Hf": 0.33}}, "Si_O_Si_bridges": 45, "oxygens_on_one_Si": 6, "O_O_bonds": 0}, "structure_from_the_learned_potentials": {"cell_angstrom": [10.5, 10.5, 30.0], "elements": "O Si O O Si O O O Si O O O Si Si O O Si O O Si Si Si O O O O O O O Si Si O O Si O Si Si O Si O O O O O O O Si O O Si O Si O Si O Si O O O Si O O O Si O O Si Si O O O O O O Hf O O Hf O Hf O Hf O O Hf O O O O O O Hf O O Hf Hf O O Hf O Hf O O O O O O Hf Hf Hf O Hf O Hf Hf O Hf O O O O Hf O O O Hf Hf O O Hf O O O Hf O O Hf O O O Hf O O O O Pa P O O O O P O P O O O O P O O Pa O O P O O O O P O O", "tags": "1110100111100111100000000110110111001101000010001111101001101001000010112221222212112121221121211111221121111122211211221122122112221211122212211111111111111111111111111111", "positions_angstrom": [[0.58, 6.644, 12.773], [9.725, 9.537, 11.824], [5.97, 6.174, 9.013], [5.727, 4.44, 7.257], [4.457, 7.4, 11.703], [9.86, 3.636, 5.858], [4.069, 10.345, 7.596], [7.567, 7.727, 10.276], [3.516, 1.633, 11.418], [6.896, 3.895, 9.64], [10.378, 8.896, 14.734], [3.89, 1.062, 5.254], [5.192, 7.603, 6.042], [6.185, 0.869, 10.825], [1.022, 4.598, 9.908], [3.227, 5.745, 9.023], [1.624, 5.952, 9.219], [2.062, 2.992, 5.606], [9.553, 6.292, 6.016], [6.739, 4.906, 8.415], [4.602, 10.347, 6.051], [10.162, 10.208, 6.484], [0.714, 2.523, 7.794], [4.682, 3.587, 5.169], [3.867, 2.398, 7.512], [8.617, 8.423, 12.453], [2.363, 1.225, 12.508], [0.279, 1.008, 5.686], [8.797, 2.13, 8.989], [8.485, 8.634, 9.285], [3.622, 2.554, 5.893], [0.754, 9.086, 11.996], [4.877, 0.827, 11.776], [7.16, 8.506, 11.646], [6.201, 0.14, 6.218], [4.479, 6.776, 8.885], [1.471, 7.646, 11.854], [0.513, 1.957, 10.243], [4.22, 1.172, 8.538], [3.204, 1.294, 9.834], [7.399, 4.626, 5.282], [4.439, 8.884, 5.344], [8.222, 4.952, 7.729], [5.248, 6.187, 5.247], [5.685, 1.132, 9.277], [1.017, 6.368, 7.723], [5.783, 4.693, 5.665], [9.318, 7.638, 8.351], [1.398, 7.153, 10.295], [0.326, 3.479, 10.862], [5.807, 8.043, 12.384], [1.521, 2.292, 13.396], [9.464, 0.415, 12.604], [8.778, 4.847, 6.182], [6.942, 10.002, 11.113], [7.301, 9.563, 6.721], [8.658, 9.953, 5.942], [3.808, 3.184, 11.74], [3.024, 7.851, 12.322], [10.303, 7.266, 7.107], [7.272, 1.997, 11.225], [10.142, 0.188, 8.038], [4.367, 7.405, 7.412], [8.072, 2.953, 10.196], [7.586, 9.566, 8.324], [0.325, 8.695, 6.453], [10.347, 1.604, 8.805], [0.586, 2.57, 6.178], [9.234, 3.796, 10.95], [6.732, 8.081, 6.319], [9.439, 9.551, 10.231], [4.406, 7.822, 10.125], [8.741, 9.481, 22.816], [5.242, 6.758, 23.015], [1.743, 8.232, 24.401], [5.516, 2.934, 20.028], [3.484, 1.836, 24.825], [10.489, 0.396, 23.295], [5.235, 4.228, 22.819], [10.489, 5.644, 23.302], [3.268, 2.888, 21.31], [5.244, 8.231, 24.406], [2.91, 5.561, 14.27], [7.229, 8.122, 20.93], [6.99, 0.394, 23.302], [5.283, 5.782, 19.233], [6.988, 1.834, 24.83], [8.154, 9.676, 19.24], [10.492, 9.527, 24.768], [1.74, 6.757, 23.013], [8.668, 5.385, 19.187], [10.199, 9.464, 18.989], [1.739, 1.508, 23.009], [3.61, 8.275, 20.896], [8.736, 2.98, 24.406], [1.712, 7.505, 20.771], [8.221, 9.787, 16.374], [0.428, 7.057, 16.292], [10.142, 5.642, 17.788], [0.213, 5.798, 21.191], [1.736, 2.98, 24.402], [6.995, 9.527, 24.778], [1.643, 5.844, 19.108], [4.446, 6.317, 16.442], [3.492, 7.088, 24.825], [0.5, 9.476, 17.085], [3.811, 1.14, 19.682], [3.585, 5.638, 18.033], [4.021, 8.274, 16.401], [1.832, 4.29, 20.678], [10.488, 1.833, 24.826], [3.49, 5.644, 23.3], [8.741, 6.758, 23.014], [3.614, 9.674, 19.199], [4.275, 4.418, 13.211], [8.739, 1.511, 23.013], [6.956, 4.24, 19.36], [10.297, 8.353, 20.882], [3.494, 9.53, 24.777], [10.493, 7.085, 24.829], [5.842, 8.908, 15.896], [8.927, 6.801, 20.62], [5.247, 9.478, 22.82], [5.24, 1.507, 23.016], [6.69, 4.06, 17.445], [8.743, 8.231, 24.403], [6.989, 5.643, 23.303], [7.805, 7.674, 15.034], [3.273, 3.638, 19.072], [3.489, 0.394, 23.299], [6.98, 4.276, 24.78], [1.746, 9.479, 22.815], [9.731, 7.462, 18.681], [5.236, 2.982, 24.405], [7.008, 5.715, 21.132], [1.653, 9.275, 19.589], [5.28, 7.068, 20.755], [8.73, 4.23, 22.822], [6.994, 7.084, 24.831], [1.736, 4.229, 22.819], [7.345, 4.109, 15.551], [10.482, 4.276, 24.776], [3.485, 4.279, 24.777], [3.27, 5.815, 21.178], [7.294, 10.021, 14.177], [9.538, 6.437, 14.273], [7.011, 9.531, 20.22], [2.244, 8.527, 15.467], [8.853, 5.417, 16.296], [0.564, 1.612, 14.48], [2.565, 3.221, 14.371], [0.787, 8.53, 15.92], [0.555, 4.702, 14.857], [7.267, 9.056, 15.402], [5.657, 9.088, 19.541], [8.201, 2.359, 15.247], [10.3, 3.556, 18.068], [2.341, 4.619, 16.582], [2.039, 4.605, 15.092], [0.35, 2.942, 20.384], [10.172, 1.086, 18.869], [9.175, 0.63, 14.711], [3.456, 7.67, 18.298], [3.798, 10.012, 17.342], [4.038, 2.617, 20.02], [6.877, 0.209, 21.12], [5.697, 4.031, 14.45], [4.664, 5.833, 11.952], [0.884, 3.388, 12.376], [9.902, 2.568, 19.199], [8.424, 2.766, 19.568], [8.218, 5.064, 13.83]]}, "structure_after_r2SCAN": {"cell_angstrom": [10.5, 10.5, 30.0], "elements": "O Si O O Si O O O Si O O O Si Si O O Si O O Si Si Si O O O O O O O Si Si O O Si O Si Si O Si O O O O O O O Si O O Si O Si O Si O Si O O O Si O O O Si O O Si Si O O O O O O Hf O O Hf O Hf O Hf O O Hf O O O O O O Hf O O Hf Hf O O Hf O Hf O O O O O O Hf Hf Hf O Hf O Hf Hf O Hf O O O O Hf O O O Hf Hf O O Hf O O O Hf O O Hf O O O Hf O O O O Pa P O O O O P O P O O O O P O O Pa O O P O O O O P O O", "tags": "1110100111100111100000000110110111001101000010001111101001101001000010112221222212112121221121211111221121111122211211221122122112221211122212211111111111111111111111111111", "positions_angstrom": [[0.581, 6.763, 12.76], [9.755, 9.577, 11.794], [5.975, 6.178, 9.007], [5.727, 4.44, 7.257], [4.476, 7.446, 11.66], [9.86, 3.636, 5.858], [4.069, 10.345, 7.596], [7.591, 7.717, 10.285], [3.524, 1.623, 11.392], [6.893, 3.893, 9.636], [10.289, 9.123, 14.602], [3.89, 1.062, 5.254], [5.192, 7.603, 6.042], [6.178, 0.871, 10.81], [1.001, 4.618, 9.873], [3.232, 5.745, 9.032], [1.631, 5.966, 9.209], [2.062, 2.992, 5.606], [9.553, 6.292, 6.016], [6.739, 4.906, 8.415], [4.602, 10.347, 6.051], [10.162, 10.208, 6.484], [0.714, 2.523, 7.794], [4.682, 3.587, 5.169], [3.867, 2.398, 7.512], [8.643, 8.467, 12.442], [2.37, 1.254, 12.494], [0.279, 1.008, 5.686], [8.793, 2.119, 8.988], [8.485, 8.633, 9.279], [3.622, 2.554, 5.893], [0.798, 9.164, 11.92], [4.873, 0.798, 11.761], [7.178, 8.527, 11.632], [6.201, 0.14, 6.218], [4.479, 6.776, 8.885], [1.498, 7.709, 11.816], [0.516, 1.964, 10.237], [4.22, 1.172, 8.538], [3.195, 1.261, 9.822], [7.399, 4.626, 5.282], [4.439, 8.884, 5.344], [8.222, 4.952, 7.729], [5.248, 6.187, 5.247], [5.686, 1.152, 9.267], [1.017, 6.368, 7.723], [5.783, 4.693, 5.665], [9.318, 7.638, 8.351], [1.416, 7.174, 10.276], [0.321, 3.496, 10.823], [5.822, 8.07, 12.366], [1.54, 2.351, 13.347], [9.479, 0.467, 12.55], [8.778, 4.847, 6.182], [6.947, 10.003, 11.06], [7.301, 9.563, 6.721], [8.658, 9.953, 5.942], [3.851, 3.175, 11.661], [3.05, 7.91, 12.284], [10.303, 7.266, 7.107], [7.26, 2.0, 11.225], [10.142, 0.188, 8.038], [4.367, 7.405, 7.412], [8.063, 2.947, 10.188], [7.586, 9.566, 8.324], [0.325, 8.695, 6.453], [10.347, 1.604, 8.805], [0.586, 2.57, 6.178], [9.228, 3.789, 10.936], [6.732, 8.081, 6.319], [9.439, 9.562, 10.212], [4.422, 7.871, 10.085], [8.554, 9.937, 22.644], [5.054, 7.214, 22.843], [1.555, 8.688, 24.229], [5.382, 3.33, 19.941], [3.296, 2.292, 24.653], [10.301, 0.852, 23.123], [5.048, 4.685, 22.646], [10.301, 6.101, 23.13], [3.111, 3.381, 21.202], [5.056, 8.688, 24.234], [2.927, 5.636, 14.079], [7.035, 8.555, 20.77], [6.802, 0.85, 23.13], [5.131, 6.122, 19.058], [6.8, 2.29, 24.658], [7.957, 10.088, 19.053], [10.304, 9.983, 24.596], [1.552, 7.214, 22.841], [8.534, 5.765, 19.11], [10.008, 9.872, 18.818], [1.551, 1.964, 22.837], [3.447, 8.824, 20.816], [8.548, 3.437, 24.234], [1.517, 8.245, 20.91], [8.182, 10.0, 16.263], [0.371, 7.348, 16.188], [10.038, 5.985, 17.743], [0.105, 6.375, 21.003], [1.549, 3.436, 24.23], [6.808, 9.984, 24.606], [1.428, 5.952, 18.703], [4.253, 6.703, 16.267], [3.304, 7.544, 24.653], [0.392, 9.809, 16.919], [3.662, 1.543, 19.669], [3.438, 5.968, 17.855], [3.929, 8.657, 16.326], [1.686, 4.772, 20.471], [10.301, 2.289, 24.654], [3.302, 6.101, 23.128], [8.553, 7.214, 22.842], [3.442, 10.123, 19.053], [4.29, 4.459, 13.1], [8.551, 1.967, 22.841], [6.811, 4.636, 19.245], [10.056, 8.925, 20.734], [3.306, 9.986, 24.604], [10.306, 7.542, 24.657], [5.79, 9.198, 15.837], [8.748, 7.258, 20.467], [5.06, 9.935, 22.648], [5.052, 1.963, 22.844], [6.638, 4.404, 17.326], [8.555, 8.688, 24.231], [6.801, 6.099, 23.131], [7.712, 7.844, 15.006], [3.162, 4.007, 18.945], [3.301, 0.85, 23.127], [6.792, 4.732, 24.608], [1.558, 9.935, 22.643], [9.578, 7.85, 18.567], [5.048, 3.438, 24.232], [6.808, 6.176, 20.961], [1.479, 9.755, 19.457], [5.052, 7.483, 20.522], [8.543, 4.687, 22.65], [6.806, 7.54, 24.658], [1.549, 4.685, 22.647], [7.351, 4.314, 15.456], [10.294, 4.732, 24.604], [3.297, 4.735, 24.604], [3.06, 6.356, 20.963], [7.283, 10.172, 14.068], [9.52, 6.611, 14.235], [6.823, 9.951, 20.048], [2.162, 8.854, 15.35], [8.845, 5.662, 16.144], [0.536, 1.719, 14.419], [2.57, 3.302, 14.281], [0.709, 8.822, 15.799], [0.588, 4.892, 14.798], [7.212, 9.243, 15.319], [5.476, 9.495, 19.356], [8.203, 2.548, 15.194], [10.032, 3.862, 17.899], [2.483, 4.703, 16.414], [2.074, 4.72, 14.965], [0.187, 3.43, 20.24], [10.014, 1.472, 18.844], [9.129, 0.814, 14.621], [3.368, 8.04, 18.226], [3.638, 10.429, 17.197], [3.902, 3.035, 19.941], [6.682, 0.636, 20.938], [5.716, 4.163, 14.353], [4.672, 5.869, 11.84], [0.908, 3.439, 12.322], [9.712, 2.962, 19.109], [8.248, 3.14, 19.529], [8.22, 5.248, 13.722]]}, "run_times": ["melt and quench of 2 cells with the learned potential PET-MAD, 64 runs (172 atoms): 2,131 to 17,304 s each on 4 vCPUs (AMD EPYC, Intel Xeon).", "r²SCAN relaxation, 128 runs (172 atoms): 285 to 2,963 s each on 16 vCPUs (AMD EPYC, Intel Xeon).", "HSE06 single point, 4 runs (172 atoms): 396 to 627 s each on 16 vCPUs (AMD EPYC)."]}